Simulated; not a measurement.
{"formula": "Li4TaNb3O12", "space_group": "R3", "property": "band gap", "method": {"name": "HSE06, without phonons or spin–orbit coupling, but for the values that name the coupling", "program": "dft"}, "notes": ["Whether the gap is direct is left open, since the calculated cell is nearly 2 copies of a smaller one, whose bands it folds together.", "The change that spin–orbit coupling makes to the gap is from HSE06 made self-consistent with it."], "values": {"band_gap_eV": 5.04, "gap_type": null, "least_direct_gap_eV": null, "band_gap_with_spin_orbit_eV": 4.99}, "measured": ["Measured on LiNb0.75Ta0.25O3 (alloy, R3c): band gap 4.1 eV (diffuse reflectance)."], "structure": {"cell": {"a": 5.137, "c": 27.725}, "sites": [["Li", "3a", 0, 0, 0], ["Li", "3a", 0, 0, 0.248], ["Li", "3a", 0, 0, 0.4984], ["Li", "3a", 0, 0, 0.7486], ["Ta", "3a", 0, 0, 0.3573], ["Nb", "3a", 0, 0, 0.1076], ["Nb", "3a", 0, 0, 0.6077], ["Nb", "3a", 0, 0, 0.8577], ["O", "9b", 0.0099, 0.3783, 0.4732], ["O", "9b", 0.0105, 0.6318, 0.723], ["O", "9b", 0.0101, 0.6316, 0.2232], ["O", "9b", 0.0108, 0.3799, 0.9732]], "relaxed_in": "r²SCAN", "starting_structure": "an ordered model of a disordered alloy, made by putting other elements into a structure from the Materials Project or the Crystallography Open Database and relaxing it with the learned potential PET-OMat"}, "ground_state": {"method": "r²SCAN", "program": "dft", "energy_above_hull_meV_per_atom": 1, "band_gap_eV": 4.0, "band_gap_with_spin_orbit_eV": 3.95, "magnetic_order": "none"}, "notes_on_the_results": {"on_the_method": {"known_error": "In our tests on 35 oxides of early transition metals to which it gave over 4 eV, HSE06's gap was always wider than the measured one, mostly an edge of absorption, by 1.0 eV on average."}}, "run_times": {"this_property": ["HSE06 single point with band energies, 2 runs (20 atoms): 23 s (25 k-points, bands at 3 k-points) and 30 s (32 k-points, bands at 6 k-points) on 16 vCPUs (AMD EPYC).", "HSE06+SOC single point with band energies (20 atoms, 25 k-points, bands at 3 k-points): 2.7 min on 16 vCPUs (AMD EPYC).", "Together these used 58 vCPU-minutes."]}}